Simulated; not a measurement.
{"formula": "Cs2CdGe3S8", "space_group": "P2_12_12_1", "property": "relaxed structure and ground state", "method": {"name": "r²SCAN", "program": "ABINIT 10.8.3", "in_general": "The crystal is relaxed with density functional theory in ABINIT, a plane-wave PAW code, using r²SCAN, a meta-GGA functional, with spin. DFT starts from a learned potential's guess (PET-MAD or PET-OMat) where that lies near the starting structure, and from the starting structure too where the guess goes far. A few collinear magnetic orders are tried wherever a moment survives, and the relaxation keeps the starting symmetry unless such an order lowers it. All this is at 0 K, for perfectly ordered crystals, without zero-point energy, spin–orbit coupling, a Hubbard U or long-range dispersion forces. ABINIT's PAW files are the JTH set, which was made with PBE."}, "values": {"volume_Å3_per_atom": 29.99, "density_g_per_cm3": 3.37, "formation_energy_eV_per_atom": -0.829, "band_gap_eV": 2.73, "least_direct_gap_eV": 2.73, "magnetic_order": "none"}, "structure": {"cell": {"a": 7.504, "b": 12.984, "c": 17.238}, "sites": [["Cs", "4a", 0.2261, 0.2019, 0.3502], ["Cs", "4a", 0.2451, 0.1329, 0.9444], ["Cd", "4a", 0.0258, 0.9959, 0.6517], ["Ge", "4a", 0.027, 0.5321, 0.3457], ["Ge", "4a", 0.2316, 0.5492, 0.6781], ["Ge", "4a", 0.2404, 0.5493, 0.018], ["S", "4a", -0.0004, 0.1167, 0.7672], ["S", "4a", 0.0083, 0.426, 0.2396], ["S", "4a", 0.0066, 0.108, 0.5297], ["S", "4a", 0.012, 0.4199, 0.4487], ["S", "4a", 0.2131, 0.1272, 0.1513], ["S", "4a", 0.2086, 0.3835, 0.6368], ["S", "4a", 0.232, 0.3827, 0.0576], ["S", "4a", 0.2367, 0.3721, 0.8446]], "relaxed_in": "r²SCAN", "starting_structure": "a measured one from the Crystallography Open Database", "before_relaxation": {"space_group": "P2_12_12_1", "cell": {"a": 7.419, "b": 12.51, "c": 17.084}, "sites": [["Cs", "4a", 0.231, 0.1928, 0.3487], ["Cs", "4a", 0.2479, 0.1322, 0.9452], ["Cd", "4a", 0.0298, 0.9992, 0.6518], ["Ge", "4a", 0.029, 0.5297, 0.3461], ["Ge", "4a", 0.2315, 0.5481, 0.6774], ["Ge", "4a", 0.239, 0.5552, 0.0172], ["S", "4a", 0.0041, 0.1182, 0.7701], ["S", "4a", 0.009, 0.4218, 0.2393], ["S", "4a", 0.0097, 0.1158, 0.5307], ["S", "4a", 0.0124, 0.4124, 0.448], ["S", "4a", 0.2104, 0.1294, 0.15], ["S", "4a", 0.2138, 0.3768, 0.6371], ["S", "4a", 0.2323, 0.3833, 0.056], ["S", "4a", 0.2336, 0.3716, 0.8437]]}}, "measured": ["Measured at an unlisted temperature: a = 7.419 Å, b = 12.510 Å and c = 17.084 Å (Morris et al., Chemistry of Materials, 2013; COD 4001809). The relaxed volume is 5.9% larger. In the measured cell, the relaxed fractional coordinates put every atom within 0.13 Å of its measured place."], "notes_on_the_results": {"notes": ["Relaxed Cs₂CdGe₃S₈: space group P2_12_12_1, 56 atoms in the primitive cell, 29.99 Å³ per atom, 3.37 g/cm³", "Neighbours: Cs1 has 10 S at 3.56 to 4.37 Å and 5 Ge at 4.34 to 4.62 Å [1 more S at 4.84 Å]. Cs2 has 9 S at 3.55 to 3.93 Å. Cd has 4 S (1 at 2.53, 2 at 2.54 and 1 at 2.56 Å) [CdS₄ tetrahedron, angles 102 to 117°]. Ge1, Ge2 and Ge3 have 4 S at 2.16 to 2.30 Å [GeS₄ tetrahedron, angles 95 to 117°]. S1 and S5 have 1 Ge at 2.16 to 2.18 Å, 1 Cd at 2.53 to 2.54 Å (Ge–S–Cd 99 to 106°) and 2 Cs at 3.56 to 3.72 Å. S2 and S7 have 2 Ge at 2.24 to 2.29 Å (84 to 104° apart) and 3 Cs at 3.66 to 4.28 Å. S3 has 1 Ge at 2.17 Å, 1 Cd at 2.56 Å (Ge–S–Cd 99°) and 3 Cs (1 at 3.71, 1 at 3.85 and 1 at 3.93 Å). S4 has 2 Ge at 2.25 and 2.30 Å (105° apart) and 3 Cs (1 at 3.67, 1 at 3.84 and 1 at 4.37 Å). S6 has 2 Ge at 2.26 and 2.27 Å (85° apart) and 2 Cs at 3.79 and 4.05 Å. S8 has 1 Ge at 2.17 Å, 1 Cd at 2.54 Å (Ge–S–Cd 106°) and 1 Cs at 3.55 Å. The shortest Ge–Ge distance is 3.05 Å and Cd–Ge 3.58 Å.", "Formation energy: −0.829 eV per atom, from bcc Cs (space group Im-3m), hcp Cd (space group P6_3/mmc), Ge (space group Fd-3m) and orthorhombic S₈ (space group Fddd).", "Magnetism: no moments survive from a start with parallel spins.", "Band gap (r²SCAN): 2.73 eV, direct, at a point near k = (0, 0.22, 0). The valence bands are as high at Γ, to within 0.01 eV. Here k is in the reciprocal axes of the conventional cell."]}, "run_times": {"this_calculation": ["The learned potential PET-MAD, first guess at the structure, which DFT may not use (56 atoms): 31 s on 4 vCPUs (Intel Xeon).", "ABINIT, r²SCAN single point, 2 runs (56 atoms): 49 min (4 k-points, spin-polarised, light settings) and 51 min (16 k-points) on 16 vCPUs (AMD EPYC).", "The learned potential PET-OMat, finite-difference Hessian to precondition DFT's relaxation (56 atoms): 20 s on 4 vCPUs (AMD EPYC).", "ABINIT, r²SCAN relaxation (56 atoms, 4 k-points, 4 steps): 2.3 h on 16 vCPUs (AMD EPYC).", "ABINIT, r²SCAN single point with band energies (56 atoms, 8 k-points, bands at 40 k-points): 3.9 h on 16 vCPUs (AMD EPYC).", "Together these used 127 vCPU-hours."]}}